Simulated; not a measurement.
{"formula": "KTi2Se4", "space_group": "P2/m", "property": "relaxed structure and formation energy", "method": {"name": "r²SCAN+rVV10", "program": "dft", "known_error": "On compounds with a large volume per atom in our tests, it missed measured formation enthalpies by 0.06 eV per atom and volumes by 1.7% on average. Its competing phases and elements may have used any of our builds. Put on one zero, their energies agreed within 0.13 meV per atom in nine of ten, but about one magnetic run in fifty ended in another state."}, "notes": ["A learned potential took the relaxation's first steps, and DFT finished it. No distortion of lower symmetry was looked for, except any that an order of spins or orbitals brings, so the crystal may be unstable against one.", "The hull is built from a list of measured and predicted phases of these elements, in the same method. Most of those were relaxed by a learned potential and then loosely by DFT, which in a few left the potential's cell as it was.", "In our tests the cohesive energies of 22 transition metals missed by 0.4 eV per atom on average, and a compound carries its elements' errors in proportion.", "The states at the Fermi level are averaged over about 0.1 eV.", "A label such as Ti1 counts that element's sites, in the structure's order.", "The formation energy is relative to bcc K, ω-Ti (lower in r²SCAN+rVV10 than its usual form) and trigonal Se.", "Without a U, r²SCAN+rVV10 can turn an insulating sulfide or selenide with moments into a metal, as r²SCAN did GaV₄S₈ in our tests, though most such metals had no gap in HSE06 either."], "caution": "Some of these results are doubtful; see the notes after them.", "structure": {"cell": {"a": 6.22, "b": 3.652, "c": 7.986, "beta": 90.48}, "sites": [["K", "1a", 0, 0, 0], ["Ti", "1c", 0, 0, 0.5], ["Ti", "1h", 0.5, 0.5, 0.5], ["Se", "2m", 0.3384, 0, 0.6883], ["Se", "2n", 0.1651, 0.5, 0.311]], "relaxed_in": "r²SCAN+rVV10", "before_relaxation": {"source": "a calculated one, made by putting other elements into a structure from the Materials Project or the Crystallography Open Database and relaxing it with the learned potential PET-OMat", "space_group": "P2/m", "cell": {"a": 6.223, "b": 3.658, "c": 8.184, "beta": 90.25}, "sites": [["K", "1a", 0, 0, 0], ["Ti", "1c", 0, 0, 0.5], ["Ti", "1h", 0.5, 0.5, 0.5], ["Se", "2m", 0.3369, 0, 0.6863], ["Se", "2n", 0.1654, 0.5, 0.3127]]}}, "values": {"formation_energy_eV_per_atom": -1.411, "energy_above_hull_meV_per_atom": 4, "cohesive_energy_eV_per_atom": 4.49, "band_gap_eV": 0.0, "states_at_fermi_level_per_eV_per_atom": 0.47, "unenhanced_sommerfeld_coefficient_mJ_per_K2_per_mol_of_atoms": 1.1, "density_g_per_cm3": 4.13, "volume_Å3_per_atom": 25.92, "magnetic_order": "ferromagnetic", "kind_of_order_is_decided_in_this_method": false, "net_moment_μB_per_formula_unit": 1.0, "dimensions_of_bonding": 3, "is_polar": false, "nearest_neighbours_Å": {"Ti–Se": 2.56, "K–Se": 3.24}, "neighbours": {"K": "6 Se (4 at 3.24 and 2 at 3.27 Å)", "Ti1": "6 Se (2 at 2.58 and 4 at 2.59 Å) [TiSe₆ octahedron]", "Ti2": "6 Se (2 at 2.56 and 4 at 2.58 Å) [TiSe₆ octahedron]", "Se1": "3 Ti at 2.58 Å and 1 K at 3.27 Å", "Se2": "3 Ti (1 at 2.56 and 2 at 2.59 Å) and 2 K at 3.24 Å"}, "shortest_distances_of_other_pairs_Å": {"Ti–Ti": 3.61, "K–K": 3.65, "K–Ti": 3.99}, "lowest_mixture_of_other_formulas": [{"formula": "K2Ti3Se6", "space_group": "C2/m", "share_of_atoms": 0.524, "formation_energy_eV_per_atom": -1.434, "structure_is_from": "Alexandria"}, {"formula": "KTi3Se6", "space_group": "R-3", "share_of_atoms": 0.476, "formation_energy_eV_per_atom": -1.394, "structure_is_from": "our own calculations"}], "energy_above_that_mixture_meV_per_atom": 4}, "notes_on_the_results": {"notes": ["Through its 6 Se, each Ti shares edges with 6 Ti. That count leaves out K.", "Another structure of this formula, one from Alexandria in space group C2/m, lies 1 meV per atom below the crystal, which counts as a tie, and has nearly the same volume.", "The magnetic order is undecided, since the lowest states are too close to rank with confidence. DFT often gives a metal weak moments that the real one lacks, so this one's may not be real."]}, "run_times": {"relaxation_and_ground_state": ["r²SCAN+rVV10 single point, 2 runs (7 atoms): 11 s (168 k-points, light settings) and 14 s (60 k-points, spin-polarised) on 4 vCPUs (Intel Xeon).", "r²SCAN+rVV10 single point, 20 runs (spin-polarised): from 7 s (14 atoms, 96 k-points, light settings) to 52 s (28 atoms, 120 k-points) on 16 vCPUs, summing to 5.8 min.", "r²SCAN+rVV10 relaxation, 3 runs (spin-polarised): from 21 s (7 atoms, 200 k-points, 5 steps) to 89 s (28 atoms, 60 k-points, 10 steps) on 16 vCPUs (Intel Xeon), summing to 2.2 min.", "r²SCAN+rVV10 single point with band energies, 2 runs (7 atoms, 480 k-points, spin-polarised): 19 s (bands at 21 k-points) and 32 s (bands at 337 k-points) on 16 vCPUs (Intel Xeon).", "Together these used 2.4 vCPU-hours."]}}